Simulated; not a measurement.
{"material": "A free film of wurtzite (P6₃mc) ZnO with (10-10) faces, 6 layers of cations thick, in a 2×1 cell, at its crystal's own lattice, with 1 × (H2O taken up) on each face of the cell", "series": ["A free film of a compound in the phase wurtzite (P6₃mc) with (10-10) faces, 6 layers of cations thick, in a 2×1 cell, at its crystal's own lattice, with 1 × (H2O taken up) on each face of the cell. What changes is the compound.", "A free film of wurtzite (P6₃mc) ZnO with (10-10) faces, 6 layers of cations thick, in a 2×1 cell, at its crystal's own lattice, with n × (H2O taken up) on each face of the cell. What changes is the number n.", "A free film of wurtzite (P6₃mc) ZnO with (10-10) faces, 6 layers of cations thick, in a 2×1 cell, at its crystal's own lattice, with both faces ended alike. What changes is the ending."], "method": "Plane-wave PAW DFT in VASP 6.6.1, with static nuclei and a 600 eV cutoff, on a neutral periodic film of Zn24O26H4 with 14 Å of vacuum and a dipole correction. It was cut from the crystal's r²SCAN+rVV10 structure (indexed on a cell of 3.231, 3.231 and 5.200 Å at 90.0°, 90.0° and 120.0°), with a face of 6.461 × 5.200 Å at 90.0°. Energies are on a 3×2 k-mesh that is shifted off Γ. Levels are on a 3×4 one with Γ, which can miss a band's edge, and so are HSE06's energies, as differences from r²SCAN+rVV10's. One-shot HSE06 is HSE06's energy and levels on r²SCAN+rVV10's orbitals, without self-consistency. There is no vibrational energy, substrate or electrode. The learned potential PET-MAD, with an electrostatic term of ours, relaxed 620 arrangements of a face on 2 cuts of the crystal, with the inside held, and then 64 whole films. With its steps, r²SCAN+rVV10 relaxed 3 structures, and this is the lowest that keeps the phase. The others ended +0.04 and +0.05 eV from it. No larger cell was searched, and no other phase unless the film fell into it. Its cations were cut only as they can be in the face's smallest cell. Every atom was free, with no symmetry. The other functionals' values are single points on that structure and on its crystal's. By our own marks, a film keeps its phase if at most a twentieth of its middle layers' bonds break, as few are new, and as vectors they lie within 0.28 Å of the crystal's on average. A bond that moves by over 1.2 Å counts as broken.", "known_errors": ["r²SCAN+rVV10's adsorption energies of water, with no vibrations, against 10 heats measured on oxides' powders: 39% off on average (our mark is 25%), and 10 are too large in size; the changes between them are 59% off (mark 50%), and 26 of 33 go the right way. This missed our marks.", "r²SCAN+rVV10's adsorption energies of water and ammonia, with no vibrations, against 6 from thermal desorption off single faces of TiO2 and MgO: 24% off on average (our mark is 25%), and 5 are too large in size; the changes between them are 40% off (mark 50%), and 6 of 6 go the right way. This met our marks.", "r²SCAN+rVV10's surface energies with water, against 7 measured on powders: 62% off on average (our mark is 25%), and 0 are too large in size; the changes between them are 92% off (mark 50%), and 13 of 17 go the right way. This missed our marks.", "The crystals' ionisation energies in HSE06, one-shot or self-consistent, against 9 from photoemission on oxides and GaN: 7% off on average (our mark is 10%), and 3 are too large in size; the changes between them are 71% off (mark 50%), and 24 of 27 go the right way. This missed our marks.", "A search with twice the effort, from another seed, found a lower form, by over 0.02 J/m², in 3 of 34 films with an ending or moved ions that keep their phase. The largest gain was 0.09 J/m², or 8% of their mean surface energy.", "The records give the forms so found, but a film with no such start may have missed as much.", "With hydrogen on the faces, the levels depend on which of several nearly tied arrangements is lowest. In 33 of our first 94 watered films with several forms, those within 0.1 eV of each other differed by over 0.5 eV in the vacuum's step, and by up to 1.9 eV, or 30% of an ionisation energy.", "In PBEsol, Quantum ESPRESSO's energies for each area differ from VASP's by 1.1% on average, in 82 of our bare films.", "On average over the 27 of our bare ZnO films that had both, one-shot HSE06 differs from self-consistent HSE06 by 0.4% in the energy for each area, +0.32 eV (+5.0%) in the ionisation energy and +0.09 eV (+3.4%) in the gap."], "thickness_at_the_crystal's_density_nm": 1.68, "r²SCAN+rVV10_phase": "Of the 48 bonds that its middle has as cut, it has broken 0, and it has made 0 new. As vectors they lie 0.02 Å from the crystal's. The coordination there is 4.0. So it keeps its phase.", "energies": {"about": "The film's energy over that of its crystal and the gases, for the area of its two faces, so it's their mean. The cell takes up 2 H2O, as free molecules at 0 K.", "surface_energy_J_per_m2": {"r²SCAN+rVV10": 0.642, "r²SCAN": 0.515, "PBEsol": 0.418, "LDA": 0.41, "one-shot HSE06": 0.452, "spread_as_percent_of_the_main_value": 36}, "the_compound's_usual_phase": "wurtzite (P6₃mc)", "the_film's_energy_over_that_phase's_crystal_and_the_gases_meV_per_cation": {"r²SCAN+rVV10": 112.2, "r²SCAN": 90.0, "PBEsol": 73.0, "LDA": 71.6, "one-shot HSE06": 79.0}, "coverage": "2.98 × (H2O taken up) per nm²", "energy_of_the_change_from_the_bare_film_eV": {"for": "each (H2O taken up)", "r²SCAN+rVV10": -1.364, "r²SCAN": -1.263, "PBEsol": -1.22, "LDA": -1.518, "one-shot HSE06": -1.167, "methods_agree_on_the_sign": "yes"}}, "r²SCAN+rVV10_stress": {"about": "The film's stress beyond its crystal's, as the mean of its two faces. It's positive where a face would shrink, and x is along the cell's first axis.", "surface_stress_N_per_m": {"xx": -0.33, "yy": 0.11, "xy": 0.0}}, "r²SCAN+rVV10_polarisation": {"cations'_mean_shift_against_the_anions_along_x_y_and_the_normal_A": {"in_the_crystal": [0.0, 0.624, 0.0], "in_the_film's_middle": [0.001, 0.627, 0.001]}, "about_that_shift": "The film's is the crystal's, plus the mean change in each middle cation's offset from the centre of the 5 anions that are its nearest in the unstrained crystal.", "that_shift_in_the_middle_along_the_crystal's_as_percent_of_it": 100}, "levels_eV": {"the_top's_vacuum_over_the_bottom's": {"r²SCAN+rVV10": -0.02, "r²SCAN": -0.02, "PBEsol": -0.01, "LDA": -0.01}, "about_the_edges": "Against the vacuum beside each face. The film's own edges are its last filled and first empty levels, wherever in the film they lie. The crystal's edges are those of the bulk, placed by the mean potential at the middle layers' cations, so they leave out surface states and confinement.", "the_film's_own_edges": {"r²SCAN+rVV10": {"top": {"ionisation_energy": 5.9, "electron_affinity": 4.43}, "bottom": {"ionisation_energy": 5.92, "electron_affinity": 4.44}, "gap": 1.47}, "one-shot HSE06": {"top": {"ionisation_energy": 6.97, "electron_affinity": 4.13}, "bottom": {"ionisation_energy": 6.98, "electron_affinity": 4.15}, "gap": 2.83}}, "the_crystal's_edges": {"r²SCAN+rVV10": {"top": {"ionisation_energy": 5.9, "electron_affinity": 4.71}, "bottom": {"ionisation_energy": 5.91, "electron_affinity": 4.73}, "gap": 1.19}, "one-shot HSE06": {"top": {"ionisation_energy": 6.96, "electron_affinity": 4.38}, "bottom": {"ionisation_energy": 6.97, "electron_affinity": 4.39}, "gap": 2.58}}, "change_in_the_crystal's_ionisation_energy_from_the_bare_film_as_the_faces'_mean": {"r²SCAN+rVV10": -0.35, "one-shot HSE06": -0.35, "methods_agree_on_the_sign": "yes"}}, "r²SCAN+rVV10_structure": {"about": "Coordinations are Hoppe's effective ones, with their weighted bond lengths. An anion's charge is Bader's, with its hydrogens'. A face's anions are those down to 1.2 Å under its outer layer of cations.", "space_group_within_0.05_A": "P1", "its_cut_leaves_two_like_faces": true, "the_crystal": {"coordination": 4.0, "bond_A": 1.969, "bader_charge_e": 1.27, "anions": ["4 O on 4 cations at 1.97 Å, -1.27 e"]}, "layers_of_cations_from_the_top": {"coordination": [3.7, 4.0, 4.0, 4.0, 4.0, 3.7], "bond_A": [1.951, 1.969, 1.969, 1.969, 1.97, 1.951], "bader_charge_e": [1.27, 1.27, 1.27, 1.27, 1.27, 1.27]}, "spacings_between_them_A": [2.773, 2.793, 2.796, 2.794, 2.775], "their_changes_from_the_crystal's_percent": [-0.9, -0.2, -0.1, -0.1, -0.8], "each_face's_anions_and_any_foreign_ones_inside": {"top": ["1 O on 3 cations at 1.89 Å, -1.23 e", "2 O on 4 cations at 1.97 Å, -1.26 e", "1 OH on 1 cation at 1.89 Å, -0.67 e", "1 OH on 3 cations at 2.00 Å, -0.63 e"], "bottom": ["1 O on 3 cations at 1.89 Å, -1.23 e", "2 O on 4 cations at 1.97 Å, -1.26 e", "1 OH on 1 cation at 1.89 Å, -0.67 e", "1 OH on 3 cations at 2.00 Å, -0.63 e"]}, "cell_A": [[6.461, 0.0, 0.0], [0.0, 5.2, 0.0], [0.0, 0.0, 33.6]], "fractional_positions": {"H": "0.5631 0.2657 0.7923; 0.4990 0.9780 0.7467; 0.0005 0.4856 0.2532; 0.9345 0.7727 0.2077", "O": "0.4827 0.2376 0.7687; 0.5006 0.8570 0.7224; 0.0000 0.8653 0.7213; 0.7455 0.3687 0.6940; 0.2573 0.3675 0.6938; 0.7492 0.8712 0.6390; 0.2526 0.8708 0.6390; 0.0011 0.3724 0.6114; 0.5014 0.3706 0.6100; 0.0011 0.8749 0.5559; 0.5011 0.8745 0.5553; 0.2501 0.3753 0.5276; 0.7524 0.3754 0.5276; 0.7498 0.8758 0.4724; 0.2519 0.8757 0.4724; 0.0010 0.3756 0.4446; 0.5010 0.3761 0.4441; 0.9997 0.8744 0.3899; 0.4998 0.8760 0.3885; 0.7520 0.3759 0.3609; 0.2485 0.3757 0.3609; 0.2424 0.8739 0.3060; 0.7545 0.8749 0.3059; 0.5002 0.3713 0.2787; 0.9995 0.3643 0.2775; 0.0154 0.7447 0.2312", "Zn": "0.5003 0.4792 0.7267; 0.0021 0.5130 0.7116; 0.2435 0.9894 0.6954; 0.7567 0.9904 0.6953; 0.7468 0.4919 0.6381; 0.2556 0.4915 0.6380; 0.0009 0.9913 0.6117; 0.5009 0.9909 0.6110; 0.0012 0.4949 0.5558; 0.5013 0.4954 0.5547; 0.2506 0.9957 0.5280; 0.7516 0.9957 0.5280; 0.2515 0.4960 0.4721; 0.7506 0.4961 0.4721; 0.0008 0.9964 0.4452; 0.5008 0.9960 0.4442; 0.0003 0.4950 0.3890; 0.5002 0.4950 0.3883; 0.2454 0.9965 0.3619; 0.7540 0.9967 0.3618; 0.7432 0.4967 0.3046; 0.2567 0.4961 0.3045; 0.4979 0.0188 0.2882; 0.9994 0.9869 0.2732"}}, "run_times": ["a crystal's r²SCAN+rVV10 relaxation in VASP, with steps from PET-MAD (4 atoms): 283 s on 8 vCPUs (AMD EPYC).", "a search of the faces with the learned potential PET-MAD, 7 runs (24 to 54 atoms): 106 to 252 s each on 16 vCPUs (AMD EPYC, Intel Xeon).", "a film's r²SCAN+rVV10 relaxation in VASP, with steps from PET-MAD, 2 runs (24 atoms): 346 to 435 s each on 16 vCPUs (Intel Xeon).", "a film's r²SCAN+rVV10 relaxation in VASP, with steps from PET-MAD, 4 runs (54 atoms): 2,012 to 2,257 s each on 32 vCPUs (AMD EPYC).", "relaxations with the learned potential PET-MAD, 3 runs (24 to 54 atoms): 14 to 27 s each on 8 vCPUs (AMD EPYC).", "a film's single points in VASP, in r²SCAN+rVV10, r²SCAN, PBEsol and the LDA, with Bader's charges by critic2 (54 atoms): 1,503 s on 32 vCPUs (AMD EPYC).", "a film's one-shot HSE06 single point in VASP, after one in r²SCAN+rVV10 (54 atoms): 1,343 s on 32 vCPUs (AMD EPYC).", "a crystal's single points in VASP, in r²SCAN+rVV10, r²SCAN, PBEsol and the LDA, with Bader's charges by critic2, 3 runs (4 to 8 atoms): 141 to 281 s each on 8 vCPUs (AMD EPYC, Intel Xeon).", "a crystal's one-shot HSE06 single point in VASP, after one in r²SCAN+rVV10 (8 atoms): 327 s on 16 vCPUs (AMD EPYC).", "a crystal's one-shot HSE06 single point in VASP, after one in r²SCAN+rVV10, 2 runs (4 atoms): 348 to 370 s each on 8 vCPUs (AMD EPYC).", "a film's single points in VASP, in r²SCAN+rVV10, r²SCAN, PBEsol and the LDA, with Bader's charges by critic2 (24 atoms): 473 s on 16 vCPUs (AMD EPYC).", "a film's r²SCAN+rVV10 single point in VASP, as a triplet (24 atoms): 485 s on 16 vCPUs (Intel Xeon).", "a film's one-shot HSE06 single point in VASP, after one in r²SCAN+rVV10 (24 atoms): 803 s on 16 vCPUs (AMD EPYC).", "a molecule's r²SCAN+rVV10 relaxation in VASP, and its single points in the other functionals (3 atoms): 457 s on 16 vCPUs (AMD EPYC)."]}